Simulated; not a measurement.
{"formula": "Cu2SnTe3", "space_group": "Imm2", "property": "Mössbauer parameters", "of": {"nucleus": "119Sn"}, "method": {"name": "r²SCAN+rVV10", "program": "dft", "known_error": "In our tests its isomer shifts missed 27 measured ones by 0.12 mm/s on average, and its splittings were typically a quarter off, and too large for tin(II)."}, "notes": ["The parameters are for atoms at rest. The splitting has the sign of eQVzz, for the excited nucleus's tabulated quadrupole moment Q of −132 mb (Stone, IAEA, INDC(NDS)-0833, 2021).", "The isomer shift is against CaSnO₃ or SnO₂, from the density at the nucleus by a straight line that is fitted to measured shifts. How well it ranks similar crystals hasn't been tested.", "Spin–orbit coupling is left out, which can move the gradients at and beside Sn and Te. In our tests it moved some heavy elements' by next to nothing, and Bi's in Bi₂Se₃ by over half.", "The remaining notes are on the crystal's structure and ground state.", "r²SCAN+rVV10 puts Cu's and Ag's filled d levels too high, so such a compound's gap is typically 0.6 to 1.1 eV too narrow, and can close."], "values": {"sites": {"Sn": {"isomer_shift_mm_per_s": 2.2, "quadrupole_splitting_mm_per_s": 0.71, "Vzz_1e21_V_per_m2": -7.81, "asymmetry": 0.75, "Vzz_axis": "along b"}}}, "structure": {"cell": {"a": 4.337, "b": 12.916, "c": 6.045}, "sites": [["Cu", "4d", 0, 0.3297, 0], ["Sn", "2a", 0, 0, 0.0269], ["Te", "2b", 0, 0.5, 0.2202], ["Te", "4d", 0, 0.1801, 0.2776]], "relaxed_in": "r²SCAN+rVV10", "starting_structure": "a calculated one from the Materials Project"}, "ground_state": {"method": "r²SCAN+rVV10", "program": "dft", "energy_above_hull_meV_per_atom": 18, "magnetic_order": "none"}, "notes_on_the_results": {"notes": ["By Löwdin's projections, Sn's valence shell holds 1.49 s and 2.24 p electrons, of which the p orbital along the axis of Vzz holds 0.77 electrons, and the two across it 0.73 each on average. These counts move charge from anions to cations, so they compare only between sites with like neighbours, and to about 0.03 electron. So small an imbalance says little about the gradient. In a few test crystals an s electron was worth about +3.6 mm/s of shift, and a p electron −0.4."]}, "run_times": {"this_property": ["r²SCAN+rVV10 single point with electric field gradients, 2 runs (6 atoms): 13 s (1,125 k-points) and 32 s (2,560 k-points) on 16 vCPUs.", "r²SCAN+rVV10 single point (6 atoms, 540 k-points): 40 s on 4 vCPUs (AMD EPYC).", "Together these used 15 vCPU-minutes."]}}